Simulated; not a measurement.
{"material": "amorphous Sc₀.₇In₀.₃O₁.₅ on GaN", "family": "amorphous insulators on GaN and silicon carbide", "design": {"channel": "GaN", "host": "Sc", "guest": "In", "share": 0.3, "nitrogen": 0}, "what": "one periodic stack of amorphous Sc₀.₇In₀.₃O₁.₅ and GaN(0001), with two interfaces", "formula": "Ga120In14Sc32H18N120O78", "method": "Quenched from the melt with the learned potential PET-MAD, and partly relaxed in r²SCAN with the channel's inner planes held. The barriers use this stack's line-up, HSE06 edges for the channel, and dielectric-dependent PBE0 edges for the vibrating glass. The channel is two mirrored halves, whose backs are capped with hydrogen and face each other across a gap.", "check_against_measurements": {"summary": "Barriers for holes were compared with 18 photoemission values from three groups, mostly of simple oxides on GaN. A change of insulator within one group's values was 0.63 eV off, against 1.03 eV for predicting no change, but among the metal oxides alone it was hardly better than predicting no change. Barriers for electrons failed the same check (1.6 eV off, no better than no change), and oxynitrides, the interface's own dipole and the other properties are unchecked.", "properties": {"barrier for holes": {"bar": "missed, with an error in a change of 0.63 eV, where 0.5 was allowed and predicting no change gives 1.03", "least_change_taken_as_resolved": "0.65 eV"}}, "failed": {"barrier for electrons": "an error in a change of 1.63 eV, against a bar of 0.50 and 1.60 for predicting no change"}}, "known_limit": "Against 12 measured cases on GaN and SiC, ten of this method's conduction edges were within about 0.8 eV, as often high as low. MgO's was about 3 eV too low, and that of an oxide of Al and Ti 1.5 eV too high. So a change in the barrier for electrons between insulators was no better than predicting none.", "caveats": ["By our own rule, a cell is partly crystallised if its cations' strongest Bragg peak is over half a perfect crystal's. Glassy ones have 0.15 to 0.4 of it, and some lie between.", "The hybrid's gaps of these glasses can miss those of real films by about 2 eV either way. Silica's is 9.9 eV against a measured 8.9 (Afanas'ev and Stesmans, 2000), and MgO's barriers on GaN are 2.3 eV for holes and 0.1 for electrons, against a measured 1.2 and 2.8 (Supardan and colleagues, 2019)."], "quench_ps": 13.8, "partly_crystallised": false, "strongest_bragg_peak_of_the_cations": 0.384, "barriers_ev": {"electrons": 0.345, "holes": 1.081}, "r2scan_gap_at_one_k_point_ev": 2.384, "largest_force_left_ev_angstrom": 0.139, "structure_from_learned_potential": {"lattice_angstrom": [[9.567, 5.524, 0.0], [-9.567, 5.524, 0.0], [0.0, 0.0, 47.005]], "sites_fractional": [["Ga", 0.0087, 0.5062, 0.5977], ["Ga", 0.1756, 0.8364, 0.5981], ["Ga", 0.0081, 0.0043, 0.5975], ["Ga", 0.1763, 0.3363, 0.5969], ["Ga", 0.3397, 0.6697, 0.5978], ["Ga", 0.3396, 0.1684, 0.5978], ["Ga", 0.5052, 0.5034, 0.5969], ["Ga", 0.6768, 0.8393, 0.5971], ["Ga", 0.5074, 0.0041, 0.597], ["Ga", 0.673, 0.336, 0.5958], ["Ga", 0.8405, 0.6709, 0.5965], ["Ga", 0.8412, 0.1697, 0.5963], ["N", 0.1749, 0.6716, 0.5836], ["N", 0.3396, 0.002, 0.5835], ["N", 0.1734, 0.169, 0.5833], ["N", 0.3397, 0.5044, 0.5835], ["N", 0.5066, 0.8363, 0.5838], ["N", 0.5045, 0.3355, 0.5834], ["N", 0.6729, 0.6705, 0.5834], ["N", 0.8426, 0.0045, 0.5829], ["N", 0.6736, 0.1694, 0.5832], ["N", 0.8408, 0.5038, 0.5833], ["N", 0.0085, 0.8372, 0.5841], ["N", 0.0082, 0.3378, 0.5837], ["Ga", 0.1677, 0.6674, 0.542], ["Ga", 0.3338, 1.0, 0.542], ["Ga", 0.1674, 0.167, 0.5419], ["Ga", 0.3342, 0.5009, 0.5418], ["Ga", 0.5005, 0.8335, 0.5421], ["Ga", 0.4999, 0.3331, 0.5418], ["Ga", 0.6674, 0.6672, 0.5418], ["Ga", 0.8346, 0.0004, 0.5416], ["Ga", 0.6674, 0.1667, 0.5416], ["Ga", 0.8346, 0.5006, 0.5418], ["Ga", 0.0016, 0.8342, 0.5421], ["Ga", 0.0012, 0.3342, 0.542], ["N", 0.0, 0.5, 0.528], ["N", 0.1667, 0.8333, 0.528], ["N", 0.0, 0.0, 0.528], ["N", 0.1667, 0.3333, 0.528], ["N", 0.3333, 0.6667, 0.528], ["N", 0.3333, 0.1667, 0.528], ["N", 0.5, 0.5, 0.528], ["N", 0.6667, 0.8333, 0.528], ["N", 0.5, 0.0, 0.528], ["N", 0.6667, 0.3333, 0.528], ["N", 0.8333, 0.6667, 0.528], ["N", 0.8333, 0.1667, 0.528], ["Ga", 0.0, 0.5, 0.4864], ["Ga", 0.1667, 0.8333, 0.4864], ["Ga", 0.0, 0.0, 0.4864], ["Ga", 0.1667, 0.3333, 0.4864], ["Ga", 0.3333, 0.6667, 0.4864], ["Ga", 0.3333, 0.1667, 0.4864], ["Ga", 0.5, 0.5, 0.4864], ["Ga", 0.6667, 0.8333, 0.4864], ["Ga", 0.5, 0.0, 0.4864], ["Ga", 0.6667, 0.3333, 0.4864], ["Ga", 0.8333, 0.6667, 0.4864], ["Ga", 0.8333, 0.1667, 0.4864], ["N", 0.1667, 0.6667, 0.4728], ["N", 0.3333, 1.0, 0.4728], ["N", 0.1667, 0.1667, 0.4728], ["N", 0.3333, 0.5, 0.4728], ["N", 0.5, 0.8333, 0.4728], ["N", 0.5, 0.3333, 0.4728], ["N", 0.6667, 0.6667, 0.4728], ["N", 0.8333, 1.0, 0.4728], ["N", 0.6667, 0.1667, 0.4728], ["N", 0.8333, 0.5, 0.4728], ["N", 0.0, 0.8333, 0.4728], ["N", 1.0, 0.3333, 0.4728], ["Ga", 0.1667, 0.6667, 0.4311], ["Ga", 0.3333, 1.0, 0.4311], ["Ga", 0.1667, 0.1667, 0.4311], ["Ga", 0.3333, 0.5, 0.4311], ["Ga", 0.5, 0.8333, 0.4311], ["Ga", 0.5, 0.3333, 0.4311], ["Ga", 0.6667, 0.6667, 0.4311], ["Ga", 0.8333, 1.0, 0.4311], ["Ga", 0.6667, 0.1667, 0.4311], ["Ga", 0.8333, 0.5, 0.4311], ["Ga", 0.0, 0.8333, 0.4311], ["Ga", 1.0, 0.3333, 0.4311], ["N", 0.0, 0.5, 0.4175], ["N", 0.1667, 0.8333, 0.4175], ["N", 0.0, 0.0, 0.4175], ["N", 0.1667, 0.3333, 0.4175], ["N", 0.3333, 0.6667, 0.4175], ["N", 0.3333, 0.1667, 0.4175], ["N", 0.5, 0.5, 0.4175], ["N", 0.6667, 0.8333, 0.4175], ["N", 0.5, 0.0, 0.4175], ["N", 0.6667, 0.3333, 0.4175], ["N", 0.8333, 0.6667, 0.4175], ["N", 0.8333, 0.1667, 0.4175], ["Ga", 0.0, 0.5, 0.3759], ["Ga", 0.1667, 0.8333, 0.3759], ["Ga", 0.0, 0.0, 0.3759], ["Ga", 0.1667, 0.3333, 0.3759], ["Ga", 0.3333, 0.6667, 0.3759], ["Ga", 0.3333, 0.1667, 0.3759], ["Ga", 0.5, 0.5, 0.3759], ["Ga", 0.6667, 0.8333, 0.3759], ["Ga", 0.5, 0.0, 0.3759], ["Ga", 0.6667, 0.3333, 0.3759], ["Ga", 0.8333, 0.6667, 0.3759], ["Ga", 0.8333, 0.1667, 0.3759], ["N", 0.1667, 0.6667, 0.3623], ["N", 0.3333, 1.0, 0.3623], ["N", 0.1667, 0.1667, 0.3623], ["N", 0.3333, 0.5, 0.3623], ["N", 0.5, 0.8333, 0.3623], ["N", 0.5, 0.3333, 0.3623], ["N", 0.6667, 0.6667, 0.3623], ["N", 0.8333, 1.0, 0.3623], ["N", 0.6667, 0.1667, 0.3623], ["N", 0.8333, 0.5, 0.3623], ["N", 0.0, 0.8333, 0.3623], ["N", 1.0, 0.3333, 0.3623], ["H", 0.3333, 1.0, 0.3406], ["H", 0.1667, 0.1667, 0.3406], ["H", 0.3333, 0.5, 0.3406], ["H", 0.5, 0.8333, 0.3406], ["H", 0.6667, 0.6667, 0.3406], ["H", 0.6667, 0.1667, 0.3406], ["H", 0.8333, 0.5, 0.3406], ["H", 0.0, 0.8333, 0.3406], ["H", 1.0, 0.3333, 0.3406], ["Ga", 0.9972, 0.5033, 0.9987], ["Ga", 0.1634, 0.834, 0.999], ["Ga", 0.9981, 0.0022, 0.0011], ["Ga", 0.1633, 0.3354, 0.0003], ["Ga", 0.3277, 0.6666, 0.9996], ["Ga", 0.333, 0.1681, 0.0012], ["Ga", 0.4932, 0.5001, 0.9989], ["Ga", 0.6612, 0.8316, 0.0022], ["Ga", 0.4979, 0.0022, 0.0002], ["Ga", 0.6642, 0.3334, 0.9996], ["Ga", 0.8288, 0.6663, 0.0001], ["Ga", 0.8299, 0.1696, 0.9997], ["N", 0.1635, 0.6686, 0.0134], ["N", 0.33, 0.9988, 0.0138], ["N", 0.1645, 0.1685, 0.0139], ["N", 0.3291, 0.502, 0.0139], ["N", 0.4944, 0.8332, 0.0137], ["N", 0.4992, 0.3368, 0.0133], ["N", 0.6621, 0.6649, 0.0138], ["N", 0.8303, 0.0014, 0.0137], ["N", 0.6634, 0.1671, 0.014], ["N", 0.8303, 0.5009, 0.0136], ["N", 0.9969, 0.8339, 0.0132], ["N", 0.9963, 0.3358, 0.013], ["Ga", 0.1663, 0.6667, 0.0548], ["Ga", 0.3327, 0.9994, 0.0552], ["Ga", 0.1666, 0.1672, 0.0553], ["Ga", 0.3333, 0.5006, 0.0551], ["Ga", 0.4986, 0.8332, 0.0553], ["Ga", 0.5006, 0.3344, 0.0549], ["Ga", 0.6662, 0.6658, 0.0552], ["Ga", 0.8332, 0.0005, 0.0553], ["Ga", 0.6664, 0.1669, 0.0552], ["Ga", 0.8332, 0.5, 0.0549], ["Ga", 0.9999, 0.8331, 0.055], ["Ga", 0.9995, 0.334, 0.0548], ["N", 0.0, 0.5, 0.0689], ["N", 0.1667, 0.8333, 0.0689], ["N", 0.0, 0.0, 0.0689], ["N", 0.1667, 0.3333, 0.0689], ["N", 0.3333, 0.6667, 0.0689], ["N", 0.3333, 0.1667, 0.0689], ["N", 0.5, 0.5, 0.0689], ["N", 0.6667, 0.8333, 0.0689], ["N", 0.5, 0.0, 0.0689], ["N", 0.6667, 0.3333, 0.0689], ["N", 0.8333, 0.6667, 0.0689], ["N", 0.8333, 0.1667, 0.0689], ["Ga", 0.0, 0.5, 0.1105], ["Ga", 0.1667, 0.8333, 0.1105], ["Ga", 0.0, 0.0, 0.1105], ["Ga", 0.1667, 0.3333, 0.1105], ["Ga", 0.3333, 0.6667, 0.1105], ["Ga", 0.3333, 0.1667, 0.1105], ["Ga", 0.5, 0.5, 0.1105], ["Ga", 0.6667, 0.8333, 0.1105], ["Ga", 0.5, 0.0, 0.1105], ["Ga", 0.6667, 0.3333, 0.1105], ["Ga", 0.8333, 0.6667, 0.1105], ["Ga", 0.8333, 0.1667, 0.1105], ["N", 0.1667, 0.6667, 0.1241], ["N", 0.3333, 1.0, 0.1241], ["N", 0.1667, 0.1667, 0.1241], ["N", 0.3333, 0.5, 0.1241], ["N", 0.5, 0.8333, 0.1241], ["N", 0.5, 0.3333, 0.1241], ["N", 0.6667, 0.6667, 0.1241], ["N", 0.8333, 1.0, 0.1241], ["N", 0.6667, 0.1667, 0.1241], ["N", 0.8333, 0.5, 0.1241], ["N", 0.0, 0.8333, 0.1241], ["N", 1.0, 0.3333, 0.1241], ["Ga", 0.1667, 0.6667, 0.1658], ["Ga", 0.3333, 1.0, 0.1658], ["Ga", 0.1667, 0.1667, 0.1658], ["Ga", 0.3333, 0.5, 0.1658], ["Ga", 0.5, 0.8333, 0.1658], ["Ga", 0.5, 0.3333, 0.1658], ["Ga", 0.6667, 0.6667, 0.1658], ["Ga", 0.8333, 1.0, 0.1658], ["Ga", 0.6667, 0.1667, 0.1658], ["Ga", 0.8333, 0.5, 0.1658], ["Ga", 0.0, 0.8333, 0.1658], ["Ga", 1.0, 0.3333, 0.1658], ["N", 0.0, 0.5, 0.1794], ["N", 0.1667, 0.8333, 0.1794], ["N", 0.0, 0.0, 0.1794], ["N", 0.1667, 0.3333, 0.1794], ["N", 0.3333, 0.6667, 0.1794], ["N", 0.3333, 0.1667, 0.1794], ["N", 0.5, 0.5, 0.1794], ["N", 0.6667, 0.8333, 0.1794], ["N", 0.5, 0.0, 0.1794], ["N", 0.6667, 0.3333, 0.1794], ["N", 0.8333, 0.6667, 0.1794], ["N", 0.8333, 0.1667, 0.1794], ["Ga", 0.0, 0.5, 0.221], ["Ga", 0.1667, 0.8333, 0.221], ["Ga", 0.0, 0.0, 0.221], ["Ga", 0.1667, 0.3333, 0.221], ["Ga", 0.3333, 0.6667, 0.221], ["Ga", 0.3333, 0.1667, 0.221], ["Ga", 0.5, 0.5, 0.221], ["Ga", 0.6667, 0.8333, 0.221], ["Ga", 0.5, 0.0, 0.221], ["Ga", 0.6667, 0.3333, 0.221], ["Ga", 0.8333, 0.6667, 0.221], ["Ga", 0.8333, 0.1667, 0.221], ["N", 0.1667, 0.6667, 0.2346], ["N", 0.3333, 1.0, 0.2346], ["N", 0.1667, 0.1667, 0.2346], ["N", 0.3333, 0.5, 0.2346], ["N", 0.5, 0.8333, 0.2346], ["N", 0.5, 0.3333, 0.2346], ["N", 0.6667, 0.6667, 0.2346], ["N", 0.8333, 1.0, 0.2346], ["N", 0.6667, 0.1667, 0.2346], ["N", 0.8333, 0.5, 0.2346], ["N", 0.0, 0.8333, 0.2346], ["N", 1.0, 0.3333, 0.2346], ["H", 0.3333, 1.0, 0.2563], ["H", 0.1667, 0.1667, 0.2563], ["H", 0.3333, 0.5, 0.2563], ["H", 0.5, 0.8333, 0.2563], ["H", 0.6667, 0.6667, 0.2563], ["H", 0.6667, 0.1667, 0.2563], ["H", 0.8333, 0.5, 0.2563], ["H", 0.0, 0.8333, 0.2563], ["H", 1.0, 0.3333, 0.2563], ["Sc", 0.0283, 0.3509, 0.6569], ["O", 0.0472, 0.4667, 0.7335], ["O", 0.6663, 0.991, 0.9156], ["O", 0.218, 0.0003, 0.7521], ["Sc", 0.8551, 0.0124, 0.6619], ["O", 0.8365, 0.6196, 0.8029], ["O", 0.6825, 0.0117, 0.683], ["O", 0.6507, 0.8294, 0.9626], ["O", 0.5026, 0.687, 0.9118], ["O", 0.9608, 0.5631, 0.8586], ["Sc", 0.8571, 0.455, 0.8232], ["In", 0.1882, 0.6727, 0.6662], ["O", 0.4961, 0.1384, 0.9094], ["O", 0.8009, 0.1264, 0.7973], ["Sc", 0.6743, 0.1758, 0.9343], ["O", 0.8516, 0.2742, 0.8463], ["In", 0.6893, 0.7737, 0.7159], ["O", 0.3273, 0.1471, 0.6367], ["Sc", 0.5269, 0.8381, 0.6586], ["O", 0.816, 0.1547, 0.9605], ["O", 0.515, 0.1524, 0.6888], ["O", 0.6094, 0.8878, 0.7394], ["O", 0.4015, 0.2955, 0.8598], ["In", 0.3722, 0.5072, 0.6658], ["O", 0.7014, 0.8374, 0.7935], ["In", 0.6452, 0.6454, 0.9357], ["O", 0.8731, 0.8727, 0.6894], ["O", 0.9875, 0.4139, 0.7956], ["O", 0.2907, 0.3433, 0.9105], ["O", 0.6834, 0.3301, 0.9607], ["Sc", 0.1984, 0.1795, 0.6629], ["O", 0.2097, 0.3657, 0.7579], ["In", 0.7873, 0.618, 0.7605], ["O", 0.6935, 0.4644, 0.6945], ["Sc", 0.2023, 0.1735, 0.767], ["Sc", 0.7812, 0.2694, 0.7662], ["O", 0.3652, 0.637, 0.7739], ["O", 0.1925, 0.3339, 0.6364], ["O", 0.0527, 0.1023, 0.7362], ["Sc", 0.1526, 0.5046, 0.7683], ["O", 0.8413, 0.6679, 0.6362], ["O", 0.0271, 0.1875, 0.6817], ["O", 0.5461, 0.1667, 0.8533], ["Sc", 0.9954, 0.844, 0.9341], ["O", 0.5213, 0.5022, 0.8034], ["O", 0.6953, 0.8708, 0.6356], ["Sc", 0.5828, 0.3151, 0.8837], ["O", 0.3328, 0.1637, 0.8037], ["O", 0.189, 0.4931, 0.683], ["O", 0.8537, 0.1788, 0.636], ["Sc", 0.8999, 0.4904, 0.7087], ["O", 0.2618, 0.9343, 0.8577], ["In", 0.6998, 0.6845, 0.8183], ["O", 0.3172, 0.6706, 0.9592], ["O", 0.4172, 0.2978, 0.7517], ["Sc", 0.3305, 0.0112, 0.9363], ["O", 0.8221, 0.6671, 0.9602], ["Sc", 0.8687, 0.0249, 0.7692], ["Sc", 0.4308, 0.487, 0.7648], ["In", 0.4155, 0.0839, 0.7723], ["O", 0.874, 0.3303, 0.6856], ["O", 0.0381, 0.1231, 0.7932], ["O", 0.5133, 0.0118, 0.6368], ["O", 0.1709, 0.3396, 0.9612], ["Sc", 0.8103, 0.9874, 0.9428], ["O", 0.5811, 0.9355, 0.8562], ["Sc", 0.9926, 0.2462, 0.8218], ["O", 0.0376, 0.5148, 0.6361], ["O", 0.8632, 0.1749, 0.743], ["O", 0.1606, 0.0101, 0.9165], ["O", 0.679, 0.3435, 0.6352], ["Sc", 0.0618, 0.9399, 0.7229], ["O", 0.8739, 0.8229, 0.746], ["In", 0.1847, 0.1819, 0.9398], ["Sc", 0.6563, 0.1077, 0.827], ["Sc", 0.1507, 0.6692, 0.932], ["O", 0.9922, 0.0069, 0.9608], ["O", 0.6022, 0.5916, 0.7416], ["O", 0.5159, 0.5058, 0.6362], ["Sc", 0.3043, 0.4999, 0.9343], ["O", 0.8177, 0.8402, 0.915], ["O", 0.5349, 0.6937, 0.6846], ["In", 0.6923, 0.1953, 0.6604], ["O", 0.4743, 0.5136, 0.9603], ["In", 0.2475, 0.3467, 0.8687], ["O", 0.0952, 0.1578, 0.8499], ["O", 0.183, 0.8349, 0.6386], ["In", 0.2244, 0.0794, 0.8433], ["O", 0.1765, 0.0013, 0.6849], ["O", 0.999, 0.5312, 0.9601], ["O", 0.0252, 0.6835, 0.6905], ["Sc", 0.8266, 0.494, 0.9374], ["O", 0.6962, 0.4585, 0.8511], ["Sc", 0.6786, 0.5039, 0.6542], ["O", 0.3654, 0.3297, 0.6876], ["O", 0.149, 0.5135, 0.9101], ["In", 0.6616, 0.8435, 0.8827], ["In", 0.5248, 0.3291, 0.8217], ["O", 0.7486, 0.743, 0.8597], ["O", 0.4971, 0.0049, 0.9604], ["Sc", 0.0383, 0.2777, 0.7212], ["Sc", 0.9881, 0.4234, 0.8785], ["O", 0.5822, 0.149, 0.7442], ["Sc", 0.5521, 0.004, 0.7137], ["O", 0.6766, 0.2906, 0.8022], ["O", 0.4929, 0.9757, 0.7961], ["O", 0.0124, 0.0052, 0.6375], ["Sc", 0.4848, 0.8345, 0.9375], ["O", 0.3381, 0.8482, 0.9137], ["O", 0.7969, 0.3412, 0.9071], ["O", 0.6846, 0.5134, 0.9078], ["O", 0.3812, 0.8626, 0.6861], ["O", 0.3558, 0.677, 0.6378], ["Sc", 0.3519, 0.0108, 0.6625], ["Sc", 0.4352, 0.9804, 0.8756], ["Sc", 0.5287, 0.8306, 0.7788], ["O", 0.3324, 0.1585, 0.9626], ["O", 0.1271, 0.4141, 0.8505], ["O", 0.159, 0.8392, 0.959], ["Sc", 0.8321, 0.6246, 0.8769], ["In", 0.0011, 0.8231, 0.6608], ["O", 0.9771, 0.6739, 0.9128], ["Sc", 0.5094, 0.3133, 0.712], ["O", 0.8019, 0.4506, 0.7472]]}, "structure_after_r2scan": {"lattice_angstrom": [[9.567, 5.524, 0.0], [-9.567, 5.524, 0.0], [0.0, 0.0, 47.005]], "sites_fractional": [["Ga", 0.0058, 0.5034, 0.5976], ["Ga", 0.1729, 0.8339, 0.5982], ["Ga", 0.0054, 0.002, 0.5975], ["Ga", 0.1734, 0.3336, 0.5968], ["Ga", 0.3367, 0.6674, 0.5974], ["Ga", 0.3368, 0.1658, 0.598], ["Ga", 0.5026, 0.5011, 0.5966], ["Ga", 0.6738, 0.8372, 0.5968], ["Ga", 0.5042, 0.0017, 0.5973], ["Ga", 0.6707, 0.3336, 0.5959], ["Ga", 0.8376, 0.6682, 0.5963], ["Ga", 0.8386, 0.1675, 0.5964], ["N", 0.1719, 0.6693, 0.5835], ["N", 0.3371, 0.9999, 0.5837], ["N", 0.1713, 0.1667, 0.5834], ["N", 0.337, 0.502, 0.5834], ["N", 0.5041, 0.8346, 0.5837], ["N", 0.5023, 0.333, 0.5835], ["N", 0.6705, 0.6685, 0.5833], ["N", 0.8404, 0.0026, 0.5829], ["N", 0.671, 0.1669, 0.5833], ["N", 0.8383, 0.5014, 0.5832], ["N", 0.0062, 0.835, 0.5842], ["N", 0.0058, 0.3354, 0.5837], ["Ga", 0.1675, 0.6673, 0.5421], ["Ga", 0.3336, 0.9999, 0.5421], ["Ga", 0.1673, 0.1666, 0.542], ["Ga", 0.3337, 0.5005, 0.5418], ["Ga", 0.5004, 0.8335, 0.5421], ["Ga", 0.4997, 0.3329, 0.5419], ["Ga", 0.6671, 0.6671, 0.5418], ["Ga", 0.8345, 0.0004, 0.5417], ["Ga", 0.667, 0.1664, 0.5417], ["Ga", 0.8344, 0.5003, 0.5418], ["Ga", 0.0013, 0.8339, 0.5422], ["Ga", 0.001, 0.3339, 0.542], ["N", 0.0, 0.5, 0.528], ["N", 0.1667, 0.8333, 0.528], ["N", 0.0, 0.0, 0.528], ["N", 0.1667, 0.3333, 0.528], ["N", 0.3333, 0.6667, 0.528], ["N", 0.3333, 0.1667, 0.528], ["N", 0.5, 0.5, 0.528], ["N", 0.6667, 0.8333, 0.528], ["N", 0.5, 0.0, 0.528], ["N", 0.6667, 0.3333, 0.528], ["N", 0.8333, 0.6667, 0.528], ["N", 0.8333, 0.1667, 0.528], ["Ga", 0.0, 0.5, 0.4864], ["Ga", 0.1667, 0.8333, 0.4864], ["Ga", 0.0, 0.0, 0.4864], ["Ga", 0.1667, 0.3333, 0.4864], ["Ga", 0.3333, 0.6667, 0.4864], ["Ga", 0.3333, 0.1667, 0.4864], ["Ga", 0.5, 0.5, 0.4864], ["Ga", 0.6667, 0.8333, 0.4864], ["Ga", 0.5, 0.0, 0.4864], ["Ga", 0.6667, 0.3333, 0.4864], ["Ga", 0.8333, 0.6667, 0.4864], ["Ga", 0.8333, 0.1667, 0.4864], ["N", 0.1667, 0.6667, 0.4728], ["N", 0.3333, 1.0, 0.4728], ["N", 0.1667, 0.1667, 0.4728], ["N", 0.3333, 0.5, 0.4728], ["N", 0.5, 0.8333, 0.4728], ["N", 0.5, 0.3333, 0.4728], ["N", 0.6667, 0.6667, 0.4728], ["N", 0.8333, 1.0, 0.4728], ["N", 0.6667, 0.1667, 0.4728], ["N", 0.8333, 0.5, 0.4728], ["N", 0.0, 0.8333, 0.4728], ["N", 1.0, 0.3333, 0.4728], ["Ga", 0.1667, 0.6667, 0.4311], ["Ga", 0.3333, 1.0, 0.4311], ["Ga", 0.1667, 0.1667, 0.4311], ["Ga", 0.3333, 0.5, 0.4311], ["Ga", 0.5, 0.8333, 0.4311], ["Ga", 0.5, 0.3333, 0.4311], ["Ga", 0.6667, 0.6667, 0.4311], ["Ga", 0.8333, 1.0, 0.4311], ["Ga", 0.6667, 0.1667, 0.4311], ["Ga", 0.8333, 0.5, 0.4311], ["Ga", 0.0, 0.8333, 0.4311], ["Ga", 1.0, 0.3333, 0.4311], ["N", 0.0, 0.5, 0.4175], ["N", 0.1667, 0.8333, 0.4175], ["N", 0.0, 0.0, 0.4175], ["N", 0.1667, 0.3333, 0.4175], ["N", 0.3333, 0.6667, 0.4175], ["N", 0.3333, 0.1667, 0.4175], ["N", 0.5, 0.5, 0.4175], ["N", 0.6667, 0.8333, 0.4175], ["N", 0.5, 0.0, 0.4175], ["N", 0.6667, 0.3333, 0.4175], ["N", 0.8333, 0.6667, 0.4175], ["N", 0.8333, 0.1667, 0.4175], ["Ga", 0.0, 0.5, 0.3759], ["Ga", 0.1667, 0.8333, 0.3759], ["Ga", 0.0, 0.0, 0.3759], ["Ga", 0.1667, 0.3333, 0.3759], ["Ga", 0.3333, 0.6667, 0.3759], ["Ga", 0.3333, 0.1667, 0.3759], ["Ga", 0.5, 0.5, 0.3759], ["Ga", 0.6667, 0.8333, 0.3759], ["Ga", 0.5, 0.0, 0.3759], ["Ga", 0.6667, 0.3333, 0.3759], ["Ga", 0.8333, 0.6667, 0.3759], ["Ga", 0.8333, 0.1667, 0.3759], ["N", 0.1667, 0.6667, 0.3623], ["N", 0.3333, 1.0, 0.3623], ["N", 0.1667, 0.1667, 0.3623], ["N", 0.3333, 0.5, 0.3623], ["N", 0.5, 0.8333, 0.3623], ["N", 0.5, 0.3333, 0.3623], ["N", 0.6667, 0.6667, 0.3623], ["N", 0.8333, 1.0, 0.3623], ["N", 0.6667, 0.1667, 0.3623], ["N", 0.8333, 0.5, 0.3623], ["N", 0.0, 0.8333, 0.3623], ["N", 1.0, 0.3333, 0.3623], ["H", 0.3333, 1.0, 0.3406], ["H", 0.1667, 0.1667, 0.3406], ["H", 0.3333, 0.5, 0.3406], ["H", 0.5, 0.8333, 0.3406], ["H", 0.6667, 0.6667, 0.3406], ["H", 0.6667, 0.1667, 0.3406], ["H", 0.8333, 0.5, 0.3406], ["H", 0.0, 0.8333, 0.3406], ["H", 1.0, 0.3333, 0.3406], ["Ga", 0.9959, 0.5011, 0.9987], ["Ga", 0.1613, 0.8313, 0.9988], ["Ga", 0.9959, 0.9993, 0.0008], ["Ga", 0.1615, 0.3329, 0.0], ["Ga", 0.3254, 0.6636, 0.9994], ["Ga", 0.3316, 0.1661, 0.0012], ["Ga", 0.4911, 0.4975, 0.9988], ["Ga", 0.6593, 0.829, 0.002], ["Ga", 0.4962, 0.9998, 0.0001], ["Ga", 0.6626, 0.3305, 0.9994], ["Ga", 0.8267, 0.6634, 0.9998], ["Ga", 0.8278, 0.1665, 0.9995], ["N", 0.1622, 0.6666, 0.0133], ["N", 0.3283, 0.9965, 0.0136], ["N", 0.1627, 0.166, 0.0136], ["N", 0.3274, 0.4996, 0.0137], ["N", 0.4925, 0.8306, 0.0135], ["N", 0.498, 0.3347, 0.0131], ["N", 0.6603, 0.6625, 0.0136], ["N", 0.8286, 0.9987, 0.0136], ["N", 0.6619, 0.1647, 0.0139], ["N", 0.8288, 0.4985, 0.0134], ["N", 0.9951, 0.8314, 0.013], ["N", 0.9945, 0.3333, 0.0128], ["Ga", 0.1661, 0.6667, 0.0548], ["Ga", 0.3326, 0.999, 0.0551], ["Ga", 0.1663, 0.1669, 0.0552], ["Ga", 0.3329, 0.5003, 0.055], ["Ga", 0.4983, 0.8329, 0.0552], ["Ga", 0.5005, 0.3342, 0.0548], ["Ga", 0.6659, 0.6654, 0.0551], ["Ga", 0.833, 0.0004, 0.0552], ["Ga", 0.6661, 0.1666, 0.0552], ["Ga", 0.833, 0.4997, 0.0548], ["Ga", 0.9996, 0.8328, 0.0549], ["Ga", 0.9993, 0.3337, 0.0547], ["N", 0.0, 0.5, 0.0689], ["N", 0.1667, 0.8333, 0.0689], ["N", 0.0, 0.0, 0.0689], ["N", 0.1667, 0.3333, 0.0689], ["N", 0.3333, 0.6667, 0.0689], ["N", 0.3333, 0.1667, 0.0689], ["N", 0.5, 0.5, 0.0689], ["N", 0.6667, 0.8333, 0.0689], ["N", 0.5, 0.0, 0.0689], ["N", 0.6667, 0.3333, 0.0689], ["N", 0.8333, 0.6667, 0.0689], ["N", 0.8333, 0.1667, 0.0689], ["Ga", 0.0, 0.5, 0.1105], ["Ga", 0.1667, 0.8333, 0.1105], ["Ga", 0.0, 0.0, 0.1105], ["Ga", 0.1667, 0.3333, 0.1105], ["Ga", 0.3333, 0.6667, 0.1105], ["Ga", 0.3333, 0.1667, 0.1105], ["Ga", 0.5, 0.5, 0.1105], ["Ga", 0.6667, 0.8333, 0.1105], ["Ga", 0.5, 0.0, 0.1105], ["Ga", 0.6667, 0.3333, 0.1105], ["Ga", 0.8333, 0.6667, 0.1105], ["Ga", 0.8333, 0.1667, 0.1105], ["N", 0.1667, 0.6667, 0.1241], ["N", 0.3333, 1.0, 0.1241], ["N", 0.1667, 0.1667, 0.1241], ["N", 0.3333, 0.5, 0.1241], ["N", 0.5, 0.8333, 0.1241], ["N", 0.5, 0.3333, 0.1241], ["N", 0.6667, 0.6667, 0.1241], ["N", 0.8333, 1.0, 0.1241], ["N", 0.6667, 0.1667, 0.1241], ["N", 0.8333, 0.5, 0.1241], ["N", 0.0, 0.8333, 0.1241], ["N", 1.0, 0.3333, 0.1241], ["Ga", 0.1667, 0.6667, 0.1658], ["Ga", 0.3333, 1.0, 0.1658], ["Ga", 0.1667, 0.1667, 0.1658], ["Ga", 0.3333, 0.5, 0.1658], ["Ga", 0.5, 0.8333, 0.1658], ["Ga", 0.5, 0.3333, 0.1658], ["Ga", 0.6667, 0.6667, 0.1658], ["Ga", 0.8333, 1.0, 0.1658], ["Ga", 0.6667, 0.1667, 0.1658], ["Ga", 0.8333, 0.5, 0.1658], ["Ga", 0.0, 0.8333, 0.1658], ["Ga", 1.0, 0.3333, 0.1658], ["N", 0.0, 0.5, 0.1794], ["N", 0.1667, 0.8333, 0.1794], ["N", 0.0, 0.0, 0.1794], ["N", 0.1667, 0.3333, 0.1794], ["N", 0.3333, 0.6667, 0.1794], ["N", 0.3333, 0.1667, 0.1794], ["N", 0.5, 0.5, 0.1794], ["N", 0.6667, 0.8333, 0.1794], ["N", 0.5, 0.0, 0.1794], ["N", 0.6667, 0.3333, 0.1794], ["N", 0.8333, 0.6667, 0.1794], ["N", 0.8333, 0.1667, 0.1794], ["Ga", 0.0, 0.5, 0.221], ["Ga", 0.1667, 0.8333, 0.221], ["Ga", 0.0, 0.0, 0.221], ["Ga", 0.1667, 0.3333, 0.221], ["Ga", 0.3333, 0.6667, 0.221], ["Ga", 0.3333, 0.1667, 0.221], ["Ga", 0.5, 0.5, 0.221], ["Ga", 0.6667, 0.8333, 0.221], ["Ga", 0.5, 0.0, 0.221], ["Ga", 0.6667, 0.3333, 0.221], ["Ga", 0.8333, 0.6667, 0.221], ["Ga", 0.8333, 0.1667, 0.221], ["N", 0.1667, 0.6667, 0.2346], ["N", 0.3333, 1.0, 0.2346], ["N", 0.1667, 0.1667, 0.2346], ["N", 0.3333, 0.5, 0.2346], ["N", 0.5, 0.8333, 0.2346], ["N", 0.5, 0.3333, 0.2346], ["N", 0.6667, 0.6667, 0.2346], ["N", 0.8333, 1.0, 0.2346], ["N", 0.6667, 0.1667, 0.2346], ["N", 0.8333, 0.5, 0.2346], ["N", 0.0, 0.8333, 0.2346], ["N", 1.0, 0.3333, 0.2346], ["H", 0.3333, 1.0, 0.2563], ["H", 0.1667, 0.1667, 0.2563], ["H", 0.3333, 0.5, 0.2563], ["H", 0.5, 0.8333, 0.2563], ["H", 0.6667, 0.6667, 0.2563], ["H", 0.6667, 0.1667, 0.2563], ["H", 0.8333, 0.5, 0.2563], ["H", 0.0, 0.8333, 0.2563], ["H", 1.0, 0.3333, 0.2563], ["Sc", 0.0213, 0.3446, 0.6571], ["O", 0.0308, 0.4505, 0.7338], ["O", 0.6607, 0.9824, 0.9153], ["O", 0.1915, 0.9759, 0.7523], ["Sc", 0.8475, 0.0042, 0.662], ["O", 0.8125, 0.596, 0.8022], ["O", 0.6753, 0.0049, 0.6829], ["O", 0.6461, 0.8228, 0.9624], ["O", 0.4955, 0.6776, 0.9118], ["O", 0.9389, 0.5453, 0.8581], ["Sc", 0.8338, 0.4341, 0.8233], ["In", 0.1815, 0.6676, 0.6663], ["O", 0.4893, 0.1322, 0.9091], ["O", 0.7747, 0.1021, 0.7975], ["Sc", 0.6708, 0.1695, 0.9336], ["O", 0.8281, 0.2571, 0.8463], ["In", 0.6741, 0.7531, 0.7156], ["O", 0.3205, 0.1415, 0.6369], ["Sc", 0.5198, 0.8332, 0.6581], ["O", 0.8082, 0.144, 0.9605], ["O", 0.5105, 0.1488, 0.6896], ["O", 0.5965, 0.87, 0.7394], ["O", 0.3733, 0.2774, 0.8585], ["In", 0.3644, 0.5011, 0.6652], ["O", 0.6785, 0.8112, 0.7925], ["In", 0.6403, 0.6356, 0.9353], ["O", 0.8615, 0.8604, 0.6889], ["O", 0.9619, 0.3898, 0.7955], ["O", 0.2825, 0.333, 0.9099], ["O", 0.6784, 0.3223, 0.9605], ["Sc", 0.1912, 0.1738, 0.6632], ["O", 0.1862, 0.3445, 0.7583], ["In", 0.7613, 0.5923, 0.7601], ["O", 0.6899, 0.4578, 0.6939], ["Sc", 0.1781, 0.1523, 0.767], ["Sc", 0.7582, 0.2485, 0.7665], ["O", 0.3467, 0.6173, 0.7726], ["O", 0.1848, 0.328, 0.6363], ["O", 0.0264, 0.0806, 0.7366], ["Sc", 0.1327, 0.4856, 0.769], ["O", 0.8352, 0.6624, 0.6358], ["O", 0.0193, 0.1796, 0.6817], ["O", 0.5215, 0.1523, 0.8529], ["Sc", 0.9899, 0.8352, 0.9335], ["O", 0.5011, 0.4819, 0.8018], ["O", 0.6886, 0.8667, 0.6353], ["Sc", 0.5431, 0.3002, 0.8824], ["O", 0.3069, 0.1406, 0.8034], ["O", 0.1831, 0.4892, 0.6826], ["O", 0.8476, 0.1741, 0.6361], ["Sc", 0.8898, 0.4809, 0.7088], ["O", 0.2414, 0.918, 0.8579], ["In", 0.6772, 0.6608, 0.8185], ["O", 0.3121, 0.6633, 0.959], ["O", 0.3939, 0.2755, 0.7513], ["Sc", 0.3263, 0.0053, 0.9368], ["O", 0.8177, 0.6603, 0.96], ["Sc", 0.8444, 0.0033, 0.7691], ["Sc", 0.408, 0.466, 0.7636], ["In", 0.3885, 0.0581, 0.7722], ["O", 0.867, 0.3197, 0.6864], ["O", 0.0143, 0.1036, 0.7935], ["O", 0.5069, 0.0081, 0.637], ["O", 0.1666, 0.3337, 0.961], ["Sc", 0.8051, 0.9793, 0.9424], ["O", 0.5622, 0.9216, 0.8567], ["Sc", 0.9659, 0.2247, 0.8217], ["O", 0.0304, 0.5085, 0.6362], ["O", 0.8387, 0.1545, 0.743], ["O", 0.1566, 0.003, 0.9164], ["O", 0.6746, 0.3393, 0.6353], ["Sc", 0.0403, 0.9213, 0.7224], ["O", 0.8508, 0.797, 0.745], ["In", 0.179, 0.1742, 0.94], ["Sc", 0.6326, 0.0896, 0.8271], ["Sc", 0.1455, 0.6614, 0.9313], ["O", 0.987, 1.0, 0.9604], ["O", 0.5772, 0.5579, 0.7385], ["O", 0.5096, 0.5, 0.6358], ["Sc", 0.2997, 0.4929, 0.9337], ["O", 0.8102, 0.8296, 0.9146], ["O", 0.5268, 0.6868, 0.6836], ["In", 0.6849, 0.1894, 0.6609], ["O", 0.4697, 0.5065, 0.9601], ["In", 0.2181, 0.324, 0.8692], ["O", 0.0658, 0.1326, 0.8514], ["O", 0.1782, 0.8304, 0.6387], ["In", 0.1978, 0.0583, 0.843], ["O", 0.1658, 0.9942, 0.685], ["O", 0.997, 0.5269, 0.9602], ["O", 0.0164, 0.6758, 0.6904], ["Sc", 0.824, 0.4848, 0.9375], ["O", 0.6699, 0.4418, 0.8509], ["Sc", 0.6723, 0.4992, 0.6541], ["O", 0.3605, 0.3249, 0.6871], ["O", 0.1466, 0.5082, 0.9089], ["In", 0.6499, 0.8328, 0.8824], ["In", 0.4993, 0.3078, 0.8206], ["O", 0.7308, 0.726, 0.8595], ["O", 0.4915, 0.9975, 0.9603], ["Sc", 0.0143, 0.2589, 0.7216], ["Sc", 0.9742, 0.4109, 0.8785], ["O", 0.5611, 0.1237, 0.746], ["Sc", 0.5444, 0.9927, 0.7141], ["O", 0.6537, 0.2705, 0.8023], ["O", 0.4678, 0.9525, 0.7963], ["O", 0.0058, 0.9996, 0.6374], ["Sc", 0.4798, 0.8274, 0.9377], ["O", 0.3317, 0.8409, 0.914], ["O", 0.8117, 0.3348, 0.9094], ["O", 0.6715, 0.4945, 0.908], ["O", 0.3749, 0.8573, 0.6861], ["O", 0.3496, 0.6733, 0.6373], ["Sc", 0.3466, 0.0083, 0.6634], ["Sc", 0.4158, 0.966, 0.8756], ["Sc", 0.5077, 0.8106, 0.7784], ["O", 0.329, 0.1542, 0.9626], ["O", 0.1056, 0.395, 0.8492], ["O", 0.1536, 0.8325, 0.9588], ["Sc", 0.8128, 0.6067, 0.8769], ["In", 0.9951, 0.8169, 0.6605], ["O", 0.9687, 0.6635, 0.9123], ["Sc", 0.5026, 0.3133, 0.7126], ["O", 0.7786, 0.427, 0.7465]]}, "definitions": "The barrier for holes is the channel's valence edge less the insulator's, and that for electrons is the insulator's conduction edge less the channel's. By our own rule, the glass's valence edge passes over one filled level for every 20 anions, which in oxides usually puts it 0.2 to 0.7 eV under the highest, and with nitrogen can put it further. Its conduction edge passes over up to as many empty levels that are spread over fewer than ten atoms.", "run_times": ["r²SCAN and HSE06 on the channel's crystal (4 atoms): 11 s on 16 vCPUs (Intel Xeon).", "melt, quench and vibrations of the glass with PET-MAD, 6 runs (110 atoms): 2,743 to 2,932 s each on 4 vCPUs (AMD EPYC).", "r²SCAN relaxation of the glass in the DFT code, 6 runs (110 atoms): 139 to 456 s each on 16 vCPUs (AMD EPYC, Intel Xeon).", "levels of the glass in the DFT code, once with HSE06 and twice with dielectric-dependent PBE0, 6 runs (110 atoms): 276 to 1,005 s each on 16 vCPUs (AMD EPYC, Intel Xeon).", "melt and quench of the insulator on the channel with PET-MAD, 10 runs (292 atoms): 1,106 to 3,552 s each on 16 vCPUs (AMD EPYC).", "r²SCAN relaxation of the stack in the DFT code, 10 runs (382 atoms): 344 to 831 s each on 16 vCPUs (AMD EPYC)."]}